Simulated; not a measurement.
{"formula": "In2ThBr6", "space_group": "C2/c", "property": "Seebeck coefficient against doping and temperature", "of": {"carriers": "holes"}, "method": {"name": "Boltzmann equation at a constant relaxation time, on r²SCAN's bands with spin–orbit coupling and without rVV10", "program": "The DFT code and BoltzTraP2 26.3.1", "known_error": "In our only tests with gaps over 1 eV in r²SCAN, on three oxides and TiCoSb, whose gaps reach 2.2 eV, it fell short of all 14 measured coefficients, typically by a third. Our checks add no k-points between the lines that a note describes, so a value can occasionally be off by several times what they show, above all where many bands cross near an edge, as in a supercell."}, "notes": ["Each mass is that of one parabolic band with as many holes and the same conductivity or Seebeck coefficient.", "The values without an axis are for grains of all orientations side by side. In so low a symmetry the axes are the conductivity's principal ones, which are found anew at each doping and temperature.", "While one sign of carrier conducts, the coefficient depends on how the relaxation time changes with energy, and not on its length. The second set of values has scattering in proportion to the density of states, which in doped crystals missed measurements by more, nearly always falling short, and sometimes had the wrong sign.", "The highest power factor is sought among the dopings of 10¹⁷ to 10²¹ per cm³ that give the coefficient the carriers' own sign, and leave the Fermi level within 0.5 eV of the gap.", "Doping only moves the Fermi level in the static crystal's bands, which is crude at 10²¹ per cm³. Phonon drag and polarons are left out, and whether the crystal can be so doped or so heated isn't calculated.", "The remaining notes are on the crystal's structure and ground state.", "The gap of a halide in r²SCAN+rVV10 is typically 25 to 35% too narrow, by our tests."], "caution": "The crystal's structure or ground state is in some doubt; see the notes after the results.", "structure": {"cell": {"a": 8.81, "b": 14.362, "c": 9.014, "beta": 92.97}, "sites": [["In", "8f", 0.0038, 0.1522, 0.0067], ["Th", "4e", 0, 0.441, 0.25], ["Br", "8f", 0.037, 0.3832, 0.9437], ["Br", "8f", 0.1931, 0.0077, 0.2753], ["Br", "8f", 0.2023, 0.2745, 0.2858]], "relaxed_in": "r²SCAN+rVV10", "starting_structure": "a calculated one from the Materials Project"}, "values": {"net_doping_per_cm3": [1e+18, 1e+19, 1e+20, 1e+21], "seebeck_coefficient_microvolt_per_K": {"300 K": [696, 498, 300, 99], "600 K": [743, 544, 346, 146], "900 K": [776, 577, 379, 182]}, "seebeck_coefficient_with_scattering_by_density_of_states_microvolt_per_K": {"300 K": [663, 465, 274, 102], "600 K": [732, 534, 336, 138], "900 K": [769, 570, 372, 176]}, "seebeck_coefficient_by_axis_microvolt_per_K": {"best conducting": {"300 K": [702, 503, 305, 105], "600 K": [746, 547, 348, 146], "900 K": [771, 573, 374, 173]}, "second": {"300 K": [700, 501, 303, 98], "600 K": [742, 544, 345, 144], "900 K": [780, 581, 383, 187]}, "third": {"300 K": [683, 485, 287, 88], "600 K": [738, 540, 342, 146], "900 K": [779, 581, 383, 189]}}, "conductivity_over_relaxation_time_1e18_per_ohm_m_s": {"300 K": [0.0093, 0.093, 0.92, 7.9], "600 K": [0.007, 0.07, 0.69, 6.0], "900 K": [0.0056, 0.056, 0.55, 5.0]}, "conductivity_over_relaxation_time_by_axis_1e18_per_ohm_m_s": {"best conducting": {"300 K": [0.012, 0.12, 1.2, 10], "600 K": [0.0092, 0.092, 0.91, 8.1], "900 K": [0.0073, 0.073, 0.73, 6.5]}, "second": {"300 K": [0.0084, 0.084, 0.83, 7.3], "600 K": [0.0063, 0.063, 0.62, 5.4], "900 K": [0.0051, 0.051, 0.5, 4.5]}, "third": {"300 K": [0.0079, 0.079, 0.77, 5.9], "600 K": [0.0055, 0.055, 0.54, 4.6], "900 K": [0.0044, 0.044, 0.43, 3.9]}}, "fermi_level_below_the_valence_band_top_eV": {"300 K": [-0.15, -0.09, -0.03, 0.05], "600 K": [-0.35, -0.23, -0.11, 0.03], "900 K": [-0.57, -0.39, -0.21, -0.01]}, "conductivity_mass_in_electron_masses": {"300 K": [3.0, 3.0, 3.1, 3.6], "600 K": [4.0, 4.0, 4.1, 4.7], "900 K": [5.0, 5.0, 5.1, 5.6]}, "seebeck_mass_in_electron_masses": {"300 K": [4.8, 4.8, 4.7, 3.5], "600 K": [3.5, 3.4, 3.4, 2.9], "900 K": [3.0, 3.0, 2.9, 2.7]}, "highest_power_factor_over_relaxation_time_1e10_W_per_m_K2_s": {"300 K": 11, "600 K": 14, "900 K": 16}, "doping_at_that_power_factor_per_cm3": {"300 K": 4e+20, "600 K": 6e+20, "900 K": 9e+20}, "seebeck_coefficient_at_that_power_factor_microvolt_per_K": {"300 K": 188, "600 K": 192, "900 K": 188}, "gap_of_these_bands_eV": 2.89}, "ground_state": {"method": "r²SCAN+rVV10", "program": "dft", "energy_above_hull_meV_per_atom": 0, "magnetic_order": "none"}, "notes_on_the_results": {"notes": ["The bands have a gap of 2.89 eV, against a gap of 2.93 eV without spin–orbit coupling. r²SCAN puts empty f bands too low and filled ones too high, so these results would be unreliable if the narrow f bands of Th lay near a band edge, which this calculation doesn't tell.", "Within 0.3 eV of their top, the valence bands have maxima at a point near k = (0.58, 0, −0.19) (2 valleys), at Γ (one valley, 0.02 eV lower), at a point near k = (0.31, 0.9, 0.08) (2 valleys, 0.14 eV lower), at a point near k = (0.33, 0, −0.04) (2 valleys, 0.14 eV lower) and further off at other points. Here k is in the reciprocal axes of the conventional cell. Valleys with a barrier of under 15 meV between them count as one. Where two bands cross, the interpolation can make the crossing look like a valley.", "The sums count the calculated bands' states within 1.2 eV of the band edges, with BoltzTraP2's limit on the Fermi function's argument (fd._FD_XMAX) set to 60. For the second set, our script finds the mean squared velocity at each energy in bins of 0.005 meV, on up to eight randomly shifted k-meshes.", "BoltzTraP2 interpolated the bands from 330 k-points that symmetry leaves distinct, and misses further points near the edges by about 1 meV. The crystal's lattice planes lie up to 9.0 Å apart, so each k-point near a band edge was put on a line of 12 across the zone, at right angles to those planes. As a check, the sums were repeated with lines of half as many, and with a Fourier series that is smoother from one line to the next, each time with other random shifts. That changes the given tables of Seebeck coefficients and conductivities by 1% or less, with a coefficient's size taken as at least 86 μV/K and at most 500.", "The remaining notes are on the crystal's structure and ground state.", "Learned potentials relaxed some other structures of this formula and put them higher, and DFT didn't calculate them, so one may still be lower."]}, "run_times": {"this_property": ["r²SCAN single point (18 atoms, 16 k-points): 14 s on 4 vCPUs (AMD EPYC).", "r²SCAN single point (18 atoms, 72 k-points): 13 s on 16 vCPUs (AMD EPYC).", "r²SCAN single point with band energies, 2 runs (18 atoms, 16 k-points): 9 s (bands at 33 k-points) and 15 s (bands at 60 k-points) on 16 vCPUs (AMD EPYC).", "r²SCAN+SOC single point with band energies, 2 runs (18 atoms, 16 k-points): 31 s (bands at 24 k-points) and 82 s (bands at 116 k-points) on 16 vCPUs (AMD EPYC).", "r²SCAN+SOC single point with band energies, 2 runs (18 atoms, 16 k-points, bands at 114 k-points): 2.2 to 3.3 min each on 16 vCPUs (Intel Xeon).", "BoltzTraP2, band interpolation and Boltzmann transport, 3 runs (18 atoms, 28 bands): from 18 s (168 irreducible k-points) to 23 s (330 irreducible k-points) on 4 vCPUs (AMD EPYC), summing to 59 s.", "BoltzTraP2, band interpolation and search for valleys (18 atoms, 28 bands, 108 irreducible k-points): 2 s on 4 vCPUs (AMD EPYC).", "Together these used 2.2 vCPU-hours."]}}